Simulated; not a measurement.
{"formula": "Fr3NaCl4", "space_group": "Amm2", "property": "refractive index and optical absorption", "method": {"name": "r²SCAN+rVV10 by independent particles, moved to HSE06's gap, without excitons, local fields, phonons or spin–orbit coupling", "program": "dft", "known_error": "In our tests on 54 crystals with direct gaps over 1.2 eV, it missed the refractive index measured below the gap by 3% on average, while Abbe numbers were about a quarter too high, and absorption near the edge was often only half the measured."}, "notes": ["The onsets rest on HSE06's gap, which is too narrow in such halides, and leave out excitons, which lower a real edge and so take back part of that error. In our tests on five, that gap lay from 1.5 eV under the measured edge of absorption to 0.3 above it.", "The remaining notes are on the crystal's structure and ground state.", "Nearly all the compounds of Fr from which the hull is built are copies of like elements' compounds, so a missing competing phase is likelier than usual.", "The gap of a halide in r²SCAN+rVV10 is typically 25 to 35% too narrow, by our tests.", "With spin–orbit coupling a gap in r²SCAN+rVV10 is usually too narrow, so it needn't be nearer the real one than the gap without."], "caution": "Some of these results are doubtful; see the notes after them.", "structure": {"cell": {"a": 10.777, "b": 4.334, "c": 12.833}, "sites": [["Fr", "2a", 0, 0, 0], ["Fr", "4c", 0.2606, 0, 0.231], ["Na", "2b", 0.5, 0, 0.452], ["Cl", "2a", 0, 0, 0.73], ["Cl", "2b", 0.5, 0, 0.8205], ["Cl", "4c", 0.2643, 0, 0.5114]], "relaxed_in": "r²SCAN+rVV10", "starting_structure": "a guess, made by putting other elements into another crystal's structure, with its cell estimated from like compounds, by learned potentials and a fit to DFT's volumes"}, "values": {"refractive_index_at_long_wavelengths": 1.63, "electronic_permittivity": 2.67, "refractive_index_at_589_nm": 1.65, "refractive_index_at_589_nm_by_polarisation": {"along a": 1.65, "along b": 1.65, "along c": 1.66}, "birefringence_at_long_wavelengths": 0.005, "birefringence_at_589_nm": 0.006, "abbe_number": 47, "onset_of_direct_absorption_at_1_per_μm_eV": 5.67, "onset_above_band_gap_eV": 0.05, "onset_of_direct_absorption_at_10_per_μm_eV": 6.93, "direct_absorption_at_589_nm_per_μm": 0, "efficiency_of_an_ideal_solar_cell_0.5_μm_thick_by_direct_absorption_percent": 0.0}, "ground_state": {"method": "r²SCAN+rVV10", "program": "dft", "energy_above_hull_meV_per_atom": 79, "magnetic_order": "none"}, "notes_on_the_results": {"notes": ["Every transition is moved up by 0.79 eV, which makes the least direct gap 5.62 eV, as in HSE06. That is also its band gap.", "The transition across r²SCAN+rVV10's least direct gap, at Γ, is allowed: its Kane energy 2|p|²/m is 3.51 eV, as a mean over polarisations (1.3 along a, 4.2 along b and 5.0 along c). That is summed over the 3 transitions within about 0.03 eV of the lowest.", "Some polarisation reaches 1 per μm at 5.65 eV, and at 5.78 eV all of them do, a spread of 0.12 eV. By axis, it is first reached at 5.78 eV along a, 5.65 eV along b and 5.66 eV along c.", "Up to 13 eV, the mean ε₂, smoothed by 0.1 eV, has peaks of 2.5 at 8.1 eV, 2.8 at 9.0 eV and 3.6 at 12.6 eV.", "Spin–orbit coupling, which is left out, narrows the least direct gap by 0.13 eV, and may move the onsets by as much."]}, "run_times": {"this_property": ["HSE06 single point with band energies (8 atoms, 24 k-points, bands at 3 k-points): 14 s on 16 vCPUs (Intel Xeon).", "r²SCAN+rVV10 single point with independent-particle optics, 2 runs (8 atoms, 81 k-points): 68 s (1 k-point for the optics, 28 empty bands) and 5.6 min (51 empty bands, k·p interpolation between the k-points) on 4 vCPUs (Intel Xeon).", "Together these used 31 vCPU-minutes."]}}